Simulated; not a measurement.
{"formula": "K2Li2PaSe4", "space_group": "C2/m", "property": "magnetic ordering temperature, exchange couplings and magnons", "method": {"name": "r²SCAN linear response, with a classical Monte Carlo", "program": "The DFT code and UppASD 6.0.2", "known_error": "Our tests had too few crystals with such spins to give its error."}, "notes": ["The spins are turned slightly, with all the electrons free to relax, and the energy is mapped on E = −Σ J e·e over pairs of unit vectors, so a positive J favours parallel spins.", "The response is on a k-mesh of 64 points, with 192 empty bands and a smearing of 0.05 eV.", "The Curie–Weiss temperature is much rougher than an ordering temperature, and can have the wrong sign where couplings compete.", "With the same couplings, quantum spins S would have mean-field and Curie–Weiss temperatures (S + 1)/S times as large as these classical ones.", "The remaining notes are on the crystal's structure and ground state.", "Few compounds of Pa have been made, so a missing competing phase is likelier than usual.", "A partly filled 5f shell has several states in r²SCAN, and a calculation can end in one that is up to 0.1 eV per atom above the lowest, with another gap and another ranking of the magnetic orders.", "r²SCAN puts the filled 5f levels of protactinium too high and the empty ones too low, so the real gap may be much wider than r²SCAN's.", "With spin–orbit coupling a gap in r²SCAN+rVV10 is usually too narrow, so it needn't be nearer the real one than the gap without.", "r²SCAN+rVV10 can choose the wrong magnetic order, or give one to a crystal that really has none."], "caution": "Some of these results are doubtful; see the notes after them.", "structure": {"cell": {"a": 15.361, "b": 4.246, "c": 7.719, "beta": 110.54}, "sites": [["K", "4i", 0.1384, 0, 0.5634], ["Li", "4i", 0.3169, 0, 0.0101], ["Pa", "2a", 0, 0, 0], ["Se", "4i", 0.1979, 0, 0.1778], ["Se", "4i", 0.4833, 0, 0.2401]], "relaxed_in": "r²SCAN+rVV10", "starting_structure": "a calculated one from the Alexandria database"}, "values": {"neel_temperature_K": null}, "ground_state": {"method": "r²SCAN+rVV10", "program": "dft", "energy_above_hull_meV_per_atom": 3, "magnetic_order": "antiferromagnetic"}, "notes_on_the_results": {"notes": ["Because of the f moments of Pa, none of the figures below is given as a value.", "In this calculation it is an insulator. Its spins are Pa 1.01 μB, with what they induce around them. Spin–orbit coupling is left out, and the functional describes the f moments of Pa badly, so what follows may be far from the truth.", "The chief couplings in meV, each with the first atom's number of such neighbours and how their spins lie: Pa–Pa −0.64 (2 at 4.25 Å, opposed), −0.08 (2 at 7.72 Å, opposed), −0.02 (4 at 7.97 Å, half opposed), −0.12 (2 at 8.49 Å, parallel).", "All of one atom's couplings add up to: Pa +1.23 meV. In such a sum each counts as positive where it favours this order. The model fades them out between 7 and 14 Å, and each sum is of the faded ones, though the chief couplings are given whole. In the model, parallel spins lie 1.5 meV per spin above this order, with the structure held.", "This order isn't quite stable in the model, but cooling it in UppASD finds nothing that is lower by a thousandth of its energy.", "In a classical Monte Carlo (UppASD) it orders at 1.3 K, against 4.7 K in mean field. In one direction the order has next to no stiffness, so the Monte Carlo's figure depends much on the shape of the sample that was simulated, and isn't given as a value. The Curie–Weiss temperature is −6.7 K for these classical spins.", "Magnons, by UppASD's linear spin-wave theory without anisotropy: their band is 2.1 meV wide, and long waves travel at 1.1 km/s in the fastest direction and 0.19 in the slowest.", "In our tests this response put near neighbours' couplings up to about 4 meV too far in favour of the order that it started from. With couplings as weak as these, that can decide whether the order is stable, and raise its temperature and its magnons' energies and speeds.", "The remaining notes are on the crystal's structure and ground state.", "The ground state's moments on protactinium are the spins alone, without the orbital moments that spin–orbit coupling brings. The real moments on protactinium, and their order, may be quite different, or they may vanish."]}, "run_times": {"this_property": ["r²SCAN single point (18 atoms, 36 k-points, spin-polarised, light settings): 16 s on 16 vCPUs (Intel Xeon).", "r²SCAN single point with exchange couplings (18 atoms, 64 k-points, spin-polarised): 6.9 min on 32 vCPUs (Intel Xeon).", "UppASD, classical Heisenberg Monte Carlo temperature scan with the model's ground state and spin waves (2 spins and 44 couplings per cell, supercells of some thousands of spins): 30 s on 16 vCPUs (AMD EPYC).", "Together these used 3.9 vCPU-hours."]}}